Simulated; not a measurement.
{"formula": "SnS", "space_group": "Pnma", "property": "refractive index and optical absorption", "method": {"name": "r²SCAN+rVV10 by independent particles, moved to HSE06's gap, without excitons, local fields, phonons or spin–orbit coupling", "program": "dft", "known_error": "In our tests on 54 crystals with direct gaps over 1.2 eV, it missed the refractive index measured below the gap by 3% on average, while Abbe numbers were about a quarter too high, and absorption near the edge was often only half the measured."}, "notes": ["Local fields would lower the index and the absorption most for light polarised perpendicular to its layers. In our tests on four layered semiconductors, that index less the one within the layers was 0.2 to 0.6 too high, so a large birefringence may be half the real one, and a small one many times too small or of the wrong sign.", "The onsets share the error of HSE06's gap. In our tests on 150 semiconductors to which it gave 1 to 4 eV, HSE06 missed the measured gap by 0.3 eV on average, and was up to about 1 eV too narrow in ionic ones.", "Coordinates of k are in the reciprocal axes of the conventional cell."], "caution": "Some of these results are doubtful; see the notes after them.", "structure": {"cell": {"a": 11.177, "b": 3.956, "c": 4.444}, "sites": [["Sn", "4c", 0.1186, 0.25, 0.1289], ["S", "4c", 0.3501, 0.25, 0.0154]], "relaxed_in": "r²SCAN+rVV10", "starting_structure": "a measured one from the Crystallography Open Database"}, "values": {"refractive_index_at_long_wavelengths": 3.49, "electronic_permittivity": 12.2, "refractive_index_at_589_nm": 4.52, "refractive_index_at_589_nm_by_polarisation": {"along a": 4.86, "along b": 4.67, "along c": 4.01}, "birefringence_at_long_wavelengths": 0.199, "birefringence_at_589_nm": 0.847, "abbe_number": null, "onset_of_direct_absorption_at_1_per_μm_eV": 1.56, "onset_above_band_gap_eV": 0.38, "onset_of_direct_absorption_at_10_per_μm_eV": 2.1, "direct_absorption_at_589_nm_per_μm": 10, "efficiency_of_an_ideal_solar_cell_0.5_μm_thick_by_direct_absorption_percent": 21.5}, "measured": ["Measured: electronic permittivity 19 (single crystal, along b, 300 K, oscillator fit to polarised far-infrared reflectivity).", "Measured: electronic permittivity 14 (single crystal, along c, 300 K, oscillator fit to polarised far-infrared reflectivity).", "Measured on SnS (Pnma): refractive index 3.6 (single crystal, doped, infrared reflectivity)."], "ground_state": {"method": "r²SCAN+rVV10", "program": "dft", "energy_above_hull_meV_per_atom": 0, "magnetic_order": "none"}, "notes_on_the_results": {"notes": ["Every transition is moved up by 0.22 eV, which makes the least direct gap 1.48 eV, as in HSE06. The band gap in HSE06 is 1.18 eV, and without phonons nothing is absorbed between the two.", "The transition across r²SCAN+rVV10's least direct gap, at a point near k = (0, 0.31, 0), is allowed: its Kane energy 2|p|²/m is 2.4 eV, as a mean over polarisations (0.00 along a, 7.3 along b and 0.00 along c).", "Some polarisation reaches 1 per μm at 1.49 eV, and at 1.80 eV all of them do, a spread of 0.31 eV. By axis, it is first reached at 1.80 eV along a, 1.49 eV along b and 1.74 eV along c.", "Up to 8 eV, the mean ε₂, smoothed, has peaks of 18 at 3.0 eV and 17 at 4.4 eV.", "Light of 589 nm lies above the direct gap, so the index there is the real part of a complex one, which we haven't tested and which can change fast with the wavelength. The mean index rises by 0.1878 from 656 to 486 nm, for an Abbe number of 18.8, which doesn't count, since the crystal absorbs at or near those wavelengths.", "Sunlight (AM1.5G) offers 41.1 mA/cm² above the band gap of 1.18 eV, of which a film 500 nm thick on a mirror, with no reflection at its front, absorbs 26.8. With only the radiative loss of a perfect absorber with that gap, a film's efficiency would be 21.5%. That counts only direct absorption. With so indirect a gap a real film also absorbs with a phonon's help, as silicon does, and could be far more efficient.", "The remaining notes are on the crystal's structure and ground state.", "At its size, the gap in r²SCAN+rVV10 is typically 20 to 40% too narrow, by our tests, and can be under half the real one."]}, "run_times": {"this_property": ["HSE06 single point with band energies (8 atoms, 72 k-points, bands at 8 k-points): 1.9 min on 16 vCPUs (Intel Xeon).", "r²SCAN+rVV10 single point with independent-particle optics, 2 runs (8 atoms, 80 k-points): 20 s (1 k-point for the optics, 13 empty bands) and 3.8 min (37 empty bands) on 4 vCPUs (AMD EPYC).", "Together these used 46 vCPU-minutes."]}}